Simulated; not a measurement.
{"formula": "NaAgSnCl6", "space_group": "P-31c", "property": "spin–orbit splittings at the band edges", "method": {"name": "r²SCAN with spin–orbit coupling", "program": "dft", "known_error": "In our tests on 11 semiconductors with no atom heavier than tellurium, r²SCAN's split-off energies were typically 5% under the measured ones (in Carrier and Wei, arXiv:cond-mat/0403409), while its gaps are usually too narrow, and its spin splittings have had only one test against measurement (Sakano et al., arXiv:1205.3005)."}, "notes": ["The bands, and so the gap, were made self-consistent with spin–orbit coupling, with no atom moved.", "The crystal has an inversion, which with time reversal keeps every level twofold, so no band's spins are split.", "The remaining notes are on the crystal's structure and ground state.", "r²SCAN+rVV10 puts Cu's and Ag's filled d levels too high, so such a compound's gap is typically 1 to 2 eV too narrow, and can close."], "structure": {"cell": {"a": 6.631, "c": 11.56}, "sites": [["Na", "2c", "1/3", "2/3", 0.25], ["Ag", "2b", 0, 0, 0], ["Sn", "2d", "2/3", "1/3", 0.25], ["Cl", "12i", 0.0318, 0.3626, 0.6271]], "relaxed_in": "r²SCAN+rVV10", "starting_structure": "a calculated one from the Alexandria database"}, "values": {"r²SCAN_gap_without_the_coupling_eV": 1.94, "r²SCAN_gap_with_the_coupling_eV": 1.91, "valence_top_at": "Γ", "conduction_bottom_at": "Γ", "valence_spin_splitting_meV": 0, "valence_spin_splitting_coefficient_α_eV_Å": 0, "conduction_spin_splitting_meV": 0, "conduction_spin_splitting_coefficient_α_eV_Å": 0}, "ground_state": {"method": "r²SCAN+rVV10", "program": "dft", "energy_above_hull_meV_per_atom": 15, "magnetic_order": "none"}, "notes_on_the_results": {"notes": ["Without the coupling, neither edge is a threefold level that lies clear of the other bands, so no split-off energy is given."]}, "run_times": {"this_property": ["r²SCAN single point, 2 runs (18 atoms): 6 s (32 k-points) and 11 s (144 k-points) on 4 vCPUs (AMD EPYC).", "r²SCAN single point with band energies (18 atoms, 32 k-points, bands at 38 k-points): 5 s on 16 vCPUs (AMD EPYC).", "r²SCAN single point with band energies (18 atoms, 32 k-points, bands at 15 k-points): 10 s on 4 vCPUs (AMD EPYC).", "r²SCAN+SOC single point with band energies (18 atoms, 32 k-points, with a search for the band edges over many further k-points): 10 s on 16 vCPUs (AMD EPYC).", "Together these used 5.8 vCPU-minutes."]}}